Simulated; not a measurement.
{"formula": "LiBaInF6", "space_group": "P-31c", "property": "orbital make-up of the electronic states", "method": {"name": "r²SCAN, with Löwdin's projections of the states", "program": "our DFT code", "known_error": "In our tests on 61 crystals, our DFT code and VASP agreed within 0.05 eV on a centre and 1 point on a share nine times in ten, but another choice of orbitals often changes a share by 10 to 60% of itself, and typically moves a centre by 0.1 eV, or by 0.3 for an early metal's d and 0.7 for a metal's p."}, "notes": ["Our DFT code projects the states on free atoms' orbitals, made orthogonal by Löwdin's method, and our own script averages over energy, so counts and shares are approximate.", "A shell's centre is the mean energy of the middle 80% of its filled states, over all its element's atoms, and its marks are the means around their 10% and 90% points. Its count includes its share of the bonds, so a formally empty shell has one too.", "What a shell has below the lowest energy that is counted, as in the 2s bands of N, O and F, is left out, so its count can be short.", "Energies are from the valence-band top, and states are counted down to −12 eV, or −17 for Ba 5p and In 5s. A shell may have gaps between its marks, so its centre is a mean and needn't be a level. Weight in a distant band can pull a mark far out, and the centre too.", "The shares of the highest filled and the lowest empty state are means over any states that are degenerate with them. Those within 0.3 eV can differ, since a flatter band nearby can outweigh that state.", "The empty d shell of Ba is projected on for the shares, and not for the counts.", "The d shell of Ba is wide enough to take in part of the neighbours' states, so its weight in the filled states can be too high.", "These states are calculated without spin–orbit coupling, which would split Ba 5p and In 5p.", "The remaining notes are on the crystal's structure and ground state.", "The gap of a halide in r²SCAN is typically 25 to 35% too narrow, by our tests."], "caution": "Some of these results are doubtful; see the notes after them.", "structure": {"cell": {"a": 5.411, "c": 11.264}, "sites": [["Li", "2c", "1/3", "2/3", 0.25], ["Ba", "2b", 0, 0, 0], ["In", "2d", "2/3", "1/3", 0.25], ["F", "12i", 0.0042, 0.3767, 0.1467]], "relaxed_in": "r²SCAN", "starting_structure": "a calculated one from the Alexandria database"}, "values": {"filled_shells": {"Ba 5p": {"electrons_per_atom": 5.9, "centre_eV": -8.16, "lower_mark_eV": -8.2, "upper_mark_eV": -7.0}, "In 5s": {"electrons_per_atom": 0.4, "centre_eV": -3.49, "lower_mark_eV": -3.6, "upper_mark_eV": -3.4}, "In 5p": {"electrons_per_atom": 0.5, "centre_eV": -2.02, "lower_mark_eV": -2.4, "upper_mark_eV": -1.3}, "F 2p": {"electrons_per_atom": 5.7, "centre_eV": -0.93, "lower_mark_eV": -2.4, "upper_mark_eV": -0.2}}, "shares_within_0.3_eV_of_the_valence_band_top_percent": {"F 2p": 96, "the rest": 4}, "shares_within_0.3_eV_of_the_conduction_band_bottom_percent": {"In 5s": 28, "F 2p": 11, "the rest": 60}, "shares_of_the_highest_filled_state_percent": {"F 2p": 95, "the rest": 5}, "shares_of_the_lowest_empty_state_percent": {"In 5s": 26, "F 2p": 9, "the rest": 65}}, "ground_state": {"method": "r²SCAN", "program": "our DFT code", "energy_above_hull_meV_per_atom": 42, "magnetic_order": "none"}, "notes_on_the_results": {"notes": ["The highest energy at which Ba 5p holds most of the states is −8.08 eV, and the next band begins 4.45 eV above that.", "The rest of the states lies in shells that aren't named, such as most elements' outer s, or in no orbital, as between the atoms. At the conduction-band bottom it is so large that the named shells are a poor description. Most metals' empty p shells aren't projected on, so their neighbours' counts and shares take in part of that weight."]}, "run_times": {"this_property": ["Our DFT code, r²SCAN single point with density of states, 2 runs (18 atoms, 108 k-points, 720-point k-mesh for the density of states): 25 to 28 s each on 16 vCPUs (Intel Xeon).", "Of these, the runs added for the analysis of the shells (methods run: r²SCAN) used 6.7 vCPU-minutes.", "Of these, the runs added for the analysis of the band edges (methods run: r²SCAN) used 7.5 vCPU-minutes.", "A calculation may also rest on runs that weren't added for it."]}}